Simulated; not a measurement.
{"formula": "NaBr", "space_group": "Fm-3m", "property": "refractive index and optical absorption", "method": {"name": "r²SCAN+rVV10 by independent particles, moved to HSE06's gap, without excitons, local fields, phonons or spin–orbit coupling", "program": "dft", "known_error": "In our tests on 54 crystals with direct gaps over 1.2 eV, it missed the refractive index measured below the gap by 3% on average, while Abbe numbers were about a quarter too high, and absorption near the edge was often only half the measured."}, "notes": ["The onsets rest on HSE06's gap, which is too narrow in such halides, and leave out excitons, which lower a real edge and so take back part of that error. In our tests on five, that gap lay from 1.5 eV under the measured edge of absorption to 0.3 above it.", "The remaining notes are on the crystal's structure and ground state.", "The gap of a halide in r²SCAN+rVV10 is typically 25 to 35% too narrow, by our tests."], "caution": "Some of these results are doubtful; see the notes after them.", "structure": {"cell": {"a": 5.897}, "sites": [["Na", "4a", 0, 0, 0], ["Br", "4b", 0.5, 0.5, 0.5]], "relaxed_in": "r²SCAN+rVV10", "starting_structure": "a measured one from the Crystallography Open Database"}, "values": {"refractive_index_at_long_wavelengths": 1.69, "electronic_permittivity": 2.86, "refractive_index_at_589_nm": 1.72, "abbe_number": 37, "onset_of_direct_absorption_at_1_per_μm_eV": 5.5, "onset_above_band_gap_eV": 0.01, "onset_of_direct_absorption_at_10_per_μm_eV": 6.24, "direct_absorption_at_589_nm_per_μm": 0, "efficiency_of_an_ideal_solar_cell_0.5_μm_thick_by_direct_absorption_percent": 0.0}, "measured": ["The measured optical gap is 6.7 eV, at an unstated temperature, from the lowest absorption peak, taken here to be of the form with space group Fm-3m (quoted by Onishi and Fu, arXiv:2406.06783, 2024).", "The measured electronic permittivity is 2.59 (quoted by Onishi and Fu, arXiv:2406.06783, 2024).", "The measured refractive index is 1.641, for white light, by immersion in oils, on a powder (Swanson et al., NBS Circular 539, 1954).", "A measured optical gap includes the effect of vibrations, which usually narrow it, by as much as 1 eV in the widest gaps. The exciton's binding lowers it too, and only some calculations include that. It can lie above a calculated one where the gap is indirect or forbidden, or where it is read from a Tauc plot, which depends on the kind of transition that is assumed.", "An index that is measured with visible or near-infrared light lies above its long-wavelength limit, and the more so the nearer the light is to the gap.", "Measured: electronic permittivity 2.6 (table mostly at 300 K).", "Measured: electronic permittivity 2.59.", "Measured: electronic permittivity 2.62 (NaCl type).", "Measured: refractive index 1.609 (at 5000 nm).", "Measured: refractive index 1.641 (NaCl type, at 589 nm, 291 K).", "Measured: refractive index 1.642 (at 589 nm)."], "ground_state": {"method": "r²SCAN+rVV10", "program": "dft", "energy_above_hull_meV_per_atom": 0, "magnetic_order": "none"}, "notes_on_the_results": {"notes": ["Every transition is moved up by 0.50 eV, which makes the least direct gap 5.50 eV, as in HSE06. That is also its band gap.", "The transition across r²SCAN+rVV10's least direct gap, at Γ, is allowed: its Kane energy 2|p|²/m is 10.63 eV, as a mean over polarisations. That is summed over the 3 transitions within about 0.03 eV of the lowest.", "Up to 12 eV, the mean ε₂, smoothed, has peaks of 6.5 at 8.8 eV and 5.2 at 10.8 eV.", "Spin–orbit coupling, which is left out, narrows the least direct gap by 0.19 eV, and may move the onsets by as much."]}, "run_times": {"this_property": ["HSE06 single point with band energies (2 atoms, 5×5×5 k-mesh, bands at 1 k-point): 4 s on 16 vCPUs (AMD EPYC).", "r²SCAN+rVV10 single point with independent-particle optics, 2 runs (2 atoms, 7×7×7 k-mesh): 3 s (1 k-point for the optics, 7 empty bands) and 5 s (11 empty bands) on 4 vCPUs (AMD EPYC).", "Together these used 96 vCPU-seconds."]}}